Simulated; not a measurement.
{"formula": "BaTb2Mn2O7", "space_group": "C2/m", "property": "Bader charges", "method": {"name": "r²SCAN+U (U = 1.7 eV on Mn), with Bader's analysis of the density", "program": "our DFT code", "known_error": "In our tests on ten compounds of lanthanides with 4f in the core, our DFT code's charge on the lanthanide was 0.03 to 0.08 e higher than VASP's, and no other element's differed by more."}, "notes": ["Sites are numbered by element in the order of the structure's list, and are given only where an element's atoms differ by 0.05 e or more.", "A Bader charge is not an oxidation state: in a salt it's usually smaller, and in an alloy it also counts how the atoms share the space.", "Our own script averages the atoms' charges, and gives any maximum of the density on a bond between two like atoms of a non-metal or metalloid to those atoms.", "Electrons between the atoms, as in an electride, count as an atom's unless the density has a maximum there.", "The remaining notes are on the crystal's structure and ground state.", "Tb is calculated as trivalent, with its 4f electrons held in the core, so their moment and levels are left out. Its PAW file is pslibrary's, regenerated with an added f projector that was set by agreement with VASP.", "r²SCAN+U can choose the wrong magnetic order, or give one to a crystal that really has none."], "caution": "The crystal's structure or ground state is in some doubt; see the notes after the results.", "values": {"mean_charges_e": {"Ba": 1.56, "Tb": 2.17, "Mn": 1.77, "O": -1.35}, "charges_of_unlike_sites_e": {"O1": -1.32, "O2": -1.33, "O3": -1.33, "O4": -1.33, "O5": -1.32, "O6": -1.4}, "mean_basin_volumes_Å3": {"Ba": 20.9, "Tb": 14.0, "Mn": 7.6, "O": 12.6}}, "structure": {"cell": {"a": 5.582, "b": 19.807, "c": 5.508, "beta": 89.98}, "sites": [["Ba", "4i", 0.2418, 0, 0.2536], ["Tb", "8j", 0.2243, 0.1831, 0.2685], ["Mn", "8j", 0.2456, 0.3964, 0.2457], ["O", "4g", 0, 0.1073, 0], ["O", "4g", 0, 0.3744, 0], ["O", "4h", 0, 0.1005, 0.5], ["O", "4h", 0, 0.3825, 0.5], ["O", "4i", 0.2785, 0, 0.7619], ["O", "8j", 0.1784, 0.21, 0.7225]], "relaxed_in": "r²SCAN+U (U = 1.7 eV on Mn)", "starting_structure": "a calculated one from the Materials Project"}, "ground_state": {"method": "r²SCAN+U", "program": "our DFT code", "energy_above_hull_meV_per_atom": 14, "magnetic_order_without_4f_moments": "ferromagnetic", "kind_of_order_is_decided_in_this_method": false}, "notes_on_the_results": {"notes": ["The remaining notes are on the crystal's structure and ground state.", "The magnetic order is undecided, since the lowest states are too close to rank with confidence.", "The crystal comes out as a metal with its U, which suits insulators: a U favours moments, and an order of charges or orbitals that would open a gap can be missed."]}, "run_times": {"this_property": ["Our DFT code, r²SCAN+U single point with Bader charges (24 atoms, 320 k-points, spin-polarised): 1.9 min on 16 vCPUs (AMD EPYC)."]}}